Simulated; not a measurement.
{"material": "RuZn₃ on 3C-SiC(001)", "family": "contacts to silicon carbide", "design": {"semiconductor": "3C-SiC", "face": "(001)", "contact": "RuZn3"}, "name": "RuZn₃ on 3C-SiC(001)", "semiconductor": "3C-SiC", "semiconductor_face": "(001)", "contact": "RuZn3", "contact_structure": "relaxed from COD 7007706", "contact_space_group": "I4/mmm", "spin": "none, so any magnetic order is left out", "terminating_element": null, "segregated_element": null, "method": "Periodic cells of alternating semiconductor and contact, each with two interfaces and its own orientation of the contact, which takes the strain. The learned potential PET-MAD chose each cell's endings and arrangement. Our DFT code then relaxed all but the semiconductor's middle in r²SCAN (PAW, 480 eV). A barrier joins r²SCAN's Fermi level to the bulk's HSE06 band edges through the electrostatic potential in that middle, with spin–orbit coupling in the valence edge. It and the interface energy are means of the cell's two interfaces. The interface energy is against the bulk semiconductor and the strained contact, whose strain energy is the learned potential's, at the chemical potentials given, which are in the middle of any range that is left free, and against the pure element for any added atoms. That with no reservoir has each cell at the potentials that favour it least, of those that the two crystals allow. A relaxation has settled once its forces are under 0.12 eV/Å and the next step promises under 0.03 eV, or once they are under 0.35 eV/Å and two steps have gained under 0.03 eV.", "check_against_measurements": {"summary": "This method failed its comparison with measurements on such contacts. Against 8 published barriers of cleanly laid or reacted contacts on bare 6H-SiC, it was 0.39 eV off (root mean square), and 0.18 eV too high on average. Seven more, on oxygen-covered 3C-SiC, were 0.71 eV too low. Over all 15, the difference between two contacts was 0.51 eV off, which is worse than the 0.41 eV of predicting none, and had the right sign in only 12 of 23 pairs that differ by 0.2 eV or more. Most compounds, and interface energies, are unchecked. The calculated gaps are 0.11 to 0.14 eV under the measured ones in Hara's thesis (Kyoto University). So these values are this method's, and aren't known to be a real contact's.", "properties": {}}, "notes": ["with one cell, the barrier is that of the arrangement found, and another search could give a different one", "every interface is clean and at 0 K; the search lets the outer 3 to 4 Å of each crystal mix, which for a reactive metal can take up most or all of the contact, as that may be only 11 Å thick", "the search is short and can miss the lowest arrangement, and the barriers have no image lowering or band bending", "the k-mesh is shifted to leave out the zone's centre, so states at a band's very edge aren't sampled; a negative barrier means that the Fermi level lies in the band, and its size is rough", "VASP supplied the band edges' small steps from the k-mesh to the true extrema, and the spin–orbit shift"], "electron_barrier_eV": 0.33, "hole_barrier_eV": 1.89, "hse06_band_gap_eV": 2.22, "interface_energy_J_per_m2": 2.0, "interface_energy_with_no_reservoir_J_per_m2": 2.31, "values_are": "means over the cells", "cells_without_a_result": 0, "barrier_standard_error_eV": 0.27, "barrier_standard_error_is": "from the 0.27 eV by which such a contact's cells usually scatter", "chemical_potentials_against_the_elements_eV": {"Si": -0.36, "C": -0.36, "Ru": -0.34, "Zn": -0.11}, "cells": [{"contact_face": "(001)", "contact_strains_percent": [4.0, 4.0], "area_angstrom2": 75.8, "formula": "C72Ru23Si80Zn70", "electron_barrier_eV": 0.33, "hole_barrier_eV": 1.89, "interface_energy_J_per_m2": 2.0, "k_mesh": [4, 4, 1], "largest_force_eV_per_angstrom": 0.201, "relaxation_settled": true, "thickest_mixed_layer_angstrom": 0.0, "contact_atoms": 93, "contact_atoms_over_3.6_angstrom_from_the_semiconductors": 70, "structure_from_the_learned_potential": {"lattice_angstrom": [[6.157, 6.157, 0.0], [-6.157, 6.157, 0.0], [-0.909, -2.783, 38.693]], "species": ["Ru", "Ru", "Ru", "Ru", "Ru", "Zn", "Zn", "Zn", "Zn", "Zn", "Zn", "Zn", "Zn", "Zn", "Zn", "Zn", "Zn", "Zn", "Zn", "Zn", "Ru", "Ru", "Si", "Si", "Si", "Si", "Si", "Si", "Si", "Si", "C", "C", "C", "C", "C", "C", "C", "C", "Si", "Si", "Si", "Si", "Si", "Si", "Si", "Si", "C", "C", "C", "C", "C", "C", "C", "C", "Si", "Si", "Si", "Si", "Si", "Si", "Si", "Si", "C", "C", "C", "C", "C", "C", "C", "C", "Si", "Si", "Si", "Si", "Si", "Si", "Si", "Si", "C", "C", "C", "C", "C", "C", "C", "C", "Si", "Si", "Si", "Si", "Si", "Si", "Si", "Si", "C", "C", "C", "C", "C", "C", "C", "C", "Si", "Si", "Si", "Si", "Si", "Si", "Si", "Si", "C", "C", "C", "C", "C", "C", "C", "C", "Si", "Si", "Si", "Si", "Si", "Si", "Si", "Si", "C", "C", "C", "C", "C", "C", "C", "C", "Si", "Si", "Si", "Si", "Si", "Si", "Si", "Si", "C", "C", "C", "C", "C", "C", "C", "C", "Si", "Si", "Si", "Si", "Si", "Si", "Si", "Si", "C", "C", "C", "C", "C", "C", "C", "C", "Si", "Si", "Si", "Si", "Si", "Si", "Si", "Si", "Ru", "Zn", "Zn", "Zn", "Zn", "Zn", "Zn", "Zn", "Zn", "Zn", "Zn", "Zn", "Zn", "Zn", "Zn", "Zn", "Ru", "Ru", "Ru", "Ru", "Ru", "Zn", "Zn", "Zn", "Zn", "Zn", "Zn", "Zn", "Zn", "Zn", "Zn", "Ru", "Ru", "Ru", "Ru", "Ru", "Zn", "Zn", "Zn", "Zn", "Zn", "Zn", "Zn", "Zn", "Zn", "Zn", "Zn", "Zn", "Zn", "Zn", "Zn", "Zn", "Zn", "Zn", "Zn", "Zn", "Ru", "Ru", "Ru", "Ru", "Ru", "Zn", "Zn", "Zn", "Zn", "Zn", "Zn", "Zn", "Zn", "Zn", "Zn"], "cartesian_positions_angstrom": [[0.537, 11.124, -14.617], [-0.544, 7.35, -14.618], [-1.863, 3.628, -14.588], [1.853, 2.528, -14.59], [3.078, 6.162, -14.502], [-3.086, 6.158, -14.516], [0.59, 4.93, -14.487], [-0.596, 1.229, -14.487], [-1.864, 9.807, -14.476], [1.856, 8.667, -14.477], [1.189, 6.805, -12.776], [4.965, 5.509, -12.773], [-1.329, 5.492, -12.771], [-4.837, 6.827, -12.766], [-0.005, 9.231, -12.751], [0.001, 3.079, -12.743], [2.434, 4.213, -12.704], [3.722, 8.107, -12.704], [-2.358, 7.948, -12.718], [-3.807, 4.374, -12.714], [3.071, 6.162, -11.086], [-3.084, 6.163, -10.899], [-1.254, 1.578, -10.369], [1.25, 4.585, -10.373], [-1.242, 10.76, -10.348], [1.237, 7.724, -10.35], [-1.268, 7.746, -10.332], [1.264, 10.733, -10.333], [-1.27, 4.633, -10.307], [1.265, 1.535, -10.307], [-1.527, 3.083, -9.282], [4.597, 6.172, -9.282], [1.524, 3.083, -9.282], [1.56, 6.152, -9.285], [-1.528, 9.255, -9.263], [1.525, 9.226, -9.262], [-1.535, 6.179, -9.216], [-4.623, 6.143, -9.219], [3.079, 9.235, -8.21], [3.076, 3.089, -8.21], [6.15, 6.159, -8.165], [0.009, 6.164, -8.166], [3.078, 6.161, -8.151], [-0.001, 3.083, -8.152], [-0.001, 9.24, -8.14], [-3.078, 6.161, -8.125], [3.076, 4.615, -7.093], [-3.077, 4.605, -7.092], [3.079, 7.707, -7.094], [-3.081, 7.716, -7.094], [-0.004, 1.539, -7.085], [0.005, 4.627, -7.085], [0.005, 7.694, -7.078], [-0.006, 10.784, -7.078], [-1.54, 4.617, -5.989], [1.54, 1.544, -5.989], [4.615, 7.698, -5.988], [-1.542, 7.699, -5.988], [-4.616, 4.62, -5.988], [1.542, 4.62, -5.986], [1.544, 7.7, -5.985], [4.612, 4.619, -5.986], [-1.538, 3.079, -4.904], [-1.542, 6.158, -4.906], [-4.616, 6.16, -4.906], [1.538, 3.081, -4.904], [1.542, 6.16, -4.904], [1.539, 9.238, -4.903], [-1.539, 9.237, -4.903], [4.615, 6.159, -4.904], [0.0, 0.0, -3.81], [0.0, 3.079, -3.81], [-3.079, 3.079, -3.81], [-3.079, 6.157, -3.81], [3.079, 3.079, -3.81], [3.079, 6.157, -3.81], [0.0, 6.157, -3.81], [0.0, 9.236, -3.81], [0.0, 1.539, -2.721], [0.0, 4.618, -2.721], [-3.079, 4.618, -2.721], [-3.079, 7.696, -2.721], [3.079, 4.618, -2.721], [3.079, 7.696, -2.721], [0.0, 7.696, -2.721], [0.0, 10.775, -2.721], [1.539, 10.775, -1.633], [1.539, 1.539, -1.633], [4.618, 7.696, -1.633], [-1.539, 4.618, -1.633], [-1.539, 7.696, -1.633], [4.618, 4.618, -1.633], [1.539, 4.618, -1.633], [1.539, 7.696, -1.633], [-4.618, 6.157, -0.544], [1.539, 3.079, -0.544], [-1.539, 3.079, -0.544], [-1.539, 6.157, -0.544], [-1.539, 9.236, -0.544], [4.618, 6.157, -0.544], [1.539, 6.157, -0.544], [1.539, 9.236, -0.544], [-3.079, 3.079, 0.544], [-3.079, 6.157, 0.544], [0.0, 0.0, 0.544], [0.0, 3.079, 0.544], [0.0, 6.157, 0.544], [0.0, 9.236, 0.544], [3.079, 3.079, 0.544], [3.079, 6.157, 0.544], [-3.079, 4.618, 1.633], [-3.079, 7.696, 1.633], [0.0, 1.539, 1.633], [0.0, 4.618, 1.633], [0.0, 7.696, 1.633], [0.0, 10.775, 1.633], [3.079, 4.618, 1.633], [3.079, 7.696, 1.633], [4.618, 7.696, 2.721], [-1.539, 4.618, 2.721], [-4.618, 4.618, 2.721], [1.539, 1.539, 2.721], [1.539, 4.618, 2.721], [1.539, 7.696, 2.721], [-1.539, 7.696, 2.721], [4.618, 4.618, 2.721], [-1.539, 3.079, 3.81], [-1.539, 6.157, 3.81], [-4.618, 6.157, 3.81], [1.539, 3.079, 3.81], [1.539, 6.157, 3.81], [1.539, 9.236, 3.81], [-1.539, 9.236, 3.81], [4.618, 6.157, 3.81], [-0.002, -0.012, 4.902], [0.005, 3.078, 4.893], [-3.084, 3.078, 4.893], [-3.083, 6.154, 4.893], [3.081, 3.086, 4.902], [3.082, 6.147, 4.902], [0.006, 6.154, 4.893], [-0.003, 9.241, 4.902], [-3.078, 7.694, 5.978], [-0.0, 1.538, 5.977], [3.08, 7.695, 5.977], [-0.002, 7.693, 5.979], [-3.104, 4.616, 5.994], [0.025, 4.616, 5.994], [-0.011, 10.771, 6.02], [3.091, 4.617, 6.02], [-1.538, 4.616, 7.012], [-4.618, 7.692, 7.057], [1.54, 7.692, 7.056], [4.62, 7.685, 7.059], [-1.542, 7.701, 7.06], [1.562, 4.616, 7.123], [1.519, 10.769, 7.123], [-1.538, 10.771, 7.15], [-1.522, 3.086, 8.101], [-1.559, 6.145, 8.105], [1.579, 3.066, 8.175], [-4.658, 6.16, 8.176], [1.53, 9.214, 8.18], [1.549, 6.17, 8.18], [4.606, 6.181, 8.202], [-1.528, 9.204, 8.206], [3.083, 8.958, 9.183], [-0.002, 6.428, 9.185], [0.051, 2.808, 9.202], [-3.134, 6.418, 9.204], [-0.024, 0.348, 9.287], [-3.058, 8.88, 9.288], [0.013, 8.939, 9.303], [3.069, 6.443, 9.304], [-1.536, 4.612, 9.794], [2.858, 5.221, 11.413], [0.226, 10.156, 11.415], [0.295, 3.955, 11.579], [-3.363, 5.268, 11.583], [5.317, 6.387, 11.596], [-2.226, 8.99, 11.596], [-2.168, 2.817, 11.635], [-0.898, 6.405, 11.637], [1.544, 7.694, 11.633], [-4.61, 7.689, 11.669], [3.438, 7.045, 13.311], [-0.349, 8.33, 13.314], [2.146, 3.451, 13.336], [-5.212, 5.768, 13.334], [-1.532, 4.609, 13.352], [1.012, 5.852, 13.448], [2.082, 9.522, 13.45], [-1.532, 10.765, 13.471], [-0.301, 2.083, 13.496], [-2.763, 7.139, 13.496], [-3.382, 5.224, 15.162], [1.548, 7.687, 15.186], [0.32, 3.992, 15.166], [5.245, 6.439, 15.211], [-2.149, 8.935, 15.216], [-0.892, 6.463, 15.156], [-2.17, 2.757, 15.156], [2.795, 5.234, 15.211], [-4.609, 7.689, 15.203], [0.303, 10.144, 15.21], [-2.745, 7.053, 16.874], [2.174, 9.536, 16.878], [0.922, 5.84, 16.876], [-0.316, 2.157, 16.874], [-1.527, 10.768, 16.902], [-1.534, 4.608, 17.035], [3.389, 7.082, 17.076], [2.156, 3.376, 17.078], [-5.217, 5.839, 17.075], [-0.292, 8.298, 17.076], [-3.365, 5.22, 18.788], [1.545, 7.693, 18.791], [0.3, 3.996, 18.777], [5.244, 6.466, 18.786], [-2.142, 8.91, 18.778], [-0.917, 6.448, 18.787], [-2.148, 2.772, 18.791], [2.772, 5.232, 18.779], [-4.609, 7.684, 18.77], [0.328, 10.153, 18.792], [-2.761, 7.068, 20.498], [2.165, 9.535, 20.511], [0.929, 5.837, 20.498], [-0.298, 2.146, 20.495], [-1.532, 10.766, 20.485], [-1.52, 4.601, 20.699], [3.385, 7.06, 20.691], [2.162, 3.371, 20.669], [-5.212, 5.854, 20.689], [-0.305, 8.304, 20.692], [-4.596, 7.713, 22.385], [0.317, 10.169, 22.37], [-0.913, 6.454, 22.379], [-2.146, 2.738, 22.376], [2.773, 5.194, 22.378], [-2.179, 8.927, 22.371], [-3.364, 5.223, 22.387], [1.537, 7.687, 22.386], [0.357, 3.983, 22.376], [5.244, 6.455, 22.366]]}, "structure_relaxed_in_r2scan": {"lattice_angstrom": [[6.157, 6.157, 0.0], [-6.157, 6.157, 0.0], [-0.895, -2.774, 38.902]], "species": ["Ru", "Ru", "Ru", "Ru", "Ru", "Zn", "Zn", "Zn", "Zn", "Zn", "Zn", "Zn", "Zn", "Zn", "Zn", "Zn", "Zn", "Zn", "Zn", "Zn", "Ru", "Ru", "Si", "Si", "Si", "Si", "Si", "Si", "Si", "Si", "C", "C", "C", "C", "C", "C", "C", "C", "Si", "Si", "Si", "Si", "Si", "Si", "Si", "Si", "C", "C", "C", "C", "C", "C", "C", "C", "Si", "Si", "Si", "Si", "Si", "Si", "Si", "Si", "C", "C", "C", "C", "C", "C", "C", "C", "Si", "Si", "Si", "Si", "Si", "Si", "Si", "Si", "C", "C", "C", "C", "C", "C", "C", "C", "Si", "Si", "Si", "Si", "Si", "Si", "Si", "Si", "C", "C", "C", "C", "C", "C", "C", "C", "Si", "Si", "Si", "Si", "Si", "Si", "Si", "Si", "C", "C", "C", "C", "C", "C", "C", "C", "Si", "Si", "Si", "Si", "Si", "Si", "Si", "Si", "C", "C", "C", "C", "C", "C", "C", "C", "Si", "Si", "Si", "Si", "Si", "Si", "Si", "Si", "C", "C", "C", "C", "C", "C", "C", "C", "Si", "Si", "Si", "Si", "Si", "Si", "Si", "Si", "C", "C", "C", "C", "C", "C", "C", "C", "Si", "Si", "Si", "Si", "Si", "Si", "Si", "Si", "Ru", "Zn", "Zn", "Zn", "Zn", "Zn", "Zn", "Zn", "Zn", "Zn", "Zn", "Zn", "Zn", "Zn", "Zn", "Zn", "Ru", "Ru", "Ru", "Ru", "Ru", "Zn", "Zn", "Zn", "Zn", "Zn", "Zn", "Zn", "Zn", "Zn", "Zn", "Ru", "Ru", "Ru", "Ru", "Ru", "Zn", "Zn", "Zn", "Zn", "Zn", "Zn", "Zn", "Zn", "Zn", "Zn", "Zn", "Zn", "Zn", "Zn", "Zn", "Zn", "Zn", "Zn", "Zn", "Zn", "Ru", "Ru", "Ru", "Ru", "Ru", "Zn", "Zn", "Zn", "Zn", "Zn", "Zn", "Zn", "Zn", "Zn", "Zn"], "cartesian_positions_angstrom": [[0.576, 11.202, -14.672], [-0.624, 7.273, -14.678], [-1.889, 3.68, -14.619], [1.841, 2.468, -14.618], [3.06, 6.156, -14.558], [-3.101, 6.156, -14.59], [0.585, 4.942, -14.559], [-0.631, 1.212, -14.555], [-1.878, 9.796, -14.532], [1.836, 8.674, -14.533], [1.114, 6.854, -12.839], [4.988, 5.46, -12.823], [-1.375, 5.487, -12.783], [-4.822, 6.821, -12.776], [-0.018, 9.24, -12.883], [-0.022, 3.077, -12.909], [2.414, 4.18, -12.779], [3.698, 8.13, -12.771], [-2.342, 7.946, -12.726], [-3.853, 4.366, -12.724], [3.034, 6.159, -11.344], [-3.083, 6.159, -10.869], [-1.331, 1.478, -10.351], [1.295, 4.663, -10.358], [-1.303, 10.868, -10.342], [1.271, 7.623, -10.352], [-1.246, 7.757, -10.375], [1.228, 10.72, -10.376], [-1.229, 4.645, -10.328], [1.216, 1.505, -10.327], [-1.527, 3.071, -9.32], [4.651, 6.17, -9.142], [1.512, 3.081, -9.321], [1.526, 6.146, -9.174], [-1.522, 9.282, -9.296], [1.517, 9.196, -9.298], [-1.528, 6.189, -9.216], [-4.634, 6.124, -9.214], [3.072, 9.231, -8.242], [3.077, 3.082, -8.248], [6.173, 6.152, -8.102], [-0.008, 6.164, -8.12], [3.082, 6.154, -8.14], [-0.006, 3.075, -8.171], [-0.001, 9.238, -8.161], [-3.079, 6.161, -8.133], [3.078, 4.593, -7.093], [-3.082, 4.599, -7.099], [3.078, 7.713, -7.095], [-3.079, 7.722, -7.094], [0.012, 1.552, -7.059], [-0.007, 4.607, -7.072], [-0.006, 7.708, -7.061], [0.007, 10.761, -7.052], [-1.547, 4.608, -5.995], [1.548, 1.55, -5.984], [4.609, 7.705, -5.992], [-1.545, 7.698, -5.987], [-4.61, 4.608, -5.985], [1.547, 4.615, -5.993], [1.548, 7.705, -5.99], [4.608, 4.609, -5.985], [-1.541, 3.081, -4.896], [-1.545, 6.15, -4.903], [-4.612, 6.156, -4.902], [1.542, 3.083, -4.896], [1.54, 6.159, -4.904], [1.542, 9.235, -4.892], [-1.543, 9.231, -4.895], [4.616, 6.16, -4.904], [0.0, 0.0, -3.81], [0.0, 3.079, -3.81], [-3.079, 3.079, -3.81], [-3.079, 6.157, -3.81], [3.079, 3.079, -3.81], [3.079, 6.157, -3.81], [0.0, 6.157, -3.81], [0.0, 9.236, -3.81], [0.0, 1.539, -2.721], [0.0, 4.618, -2.721], [-3.079, 4.618, -2.721], [-3.079, 7.696, -2.721], [3.079, 4.618, -2.721], [3.079, 7.696, -2.721], [0.0, 7.696, -2.721], [0.0, 10.775, -2.721], [1.539, 10.775, -1.633], [1.539, 1.539, -1.633], [4.618, 7.696, -1.633], [-1.539, 4.618, -1.633], [-1.539, 7.696, -1.633], [4.618, 4.618, -1.633], [1.539, 4.618, -1.633], [1.539, 7.696, -1.633], [-4.618, 6.157, -0.544], [1.539, 3.079, -0.544], [-1.539, 3.079, -0.544], [-1.539, 6.157, -0.544], [-1.539, 9.236, -0.544], [4.618, 6.157, -0.544], [1.539, 6.157, -0.544], [1.539, 9.236, -0.544], [-3.079, 3.079, 0.544], [-3.079, 6.157, 0.544], [0.0, 0.0, 0.544], [0.0, 3.079, 0.544], [0.0, 6.157, 0.544], [0.0, 9.236, 0.544], [3.079, 3.079, 0.544], [3.079, 6.157, 0.544], [-3.079, 4.618, 1.633], [-3.079, 7.696, 1.633], [0.0, 1.539, 1.633], [0.0, 4.618, 1.633], [0.0, 7.696, 1.633], [0.0, 10.775, 1.633], [3.079, 4.618, 1.633], [3.079, 7.696, 1.633], [4.618, 7.696, 2.721], [-1.539, 4.618, 2.721], [-4.618, 4.618, 2.721], [1.539, 1.539, 2.721], [1.539, 4.618, 2.721], [1.539, 7.696, 2.721], [-1.539, 7.696, 2.721], [4.618, 4.618, 2.721], [-1.539, 3.079, 3.81], [-1.539, 6.157, 3.81], [-4.618, 6.157, 3.81], [1.539, 3.079, 3.81], [1.539, 6.157, 3.81], [1.539, 9.236, 3.81], [-1.539, 9.236, 3.81], [4.618, 6.157, 3.81], [-0.0, -0.01, 4.903], [0.006, 3.079, 4.895], [-3.085, 3.077, 4.896], [-3.084, 6.154, 4.895], [3.079, 3.092, 4.904], [3.081, 6.148, 4.904], [0.007, 6.154, 4.896], [-0.002, 9.247, 4.905], [-3.078, 7.696, 5.968], [0.002, 1.54, 5.972], [3.076, 7.695, 5.98], [-0.0, 7.696, 5.975], [-3.106, 4.615, 5.991], [0.026, 4.617, 5.993], [-0.006, 10.774, 6.015], [3.086, 4.623, 6.016], [-1.54, 4.618, 7.01], [-4.615, 7.696, 7.051], [1.537, 7.696, 7.06], [4.622, 7.677, 7.049], [-1.543, 7.715, 7.05], [1.56, 4.617, 7.13], [1.52, 10.775, 7.13], [-1.538, 10.773, 7.137], [-1.513, 3.081, 8.093], [-1.566, 6.155, 8.095], [1.585, 3.063, 8.171], [-4.665, 6.172, 8.171], [1.536, 9.215, 8.188], [1.544, 6.176, 8.187], [4.609, 6.182, 8.177], [-1.531, 9.209, 8.18], [3.099, 8.939, 9.184], [-0.019, 6.453, 9.186], [0.052, 2.808, 9.216], [-3.132, 6.425, 9.218], [-0.03, 0.334, 9.29], [-3.05, 8.902, 9.291], [-0.003, 8.967, 9.303], [3.082, 6.424, 9.303], [-1.538, 4.616, 9.76], [2.894, 5.228, 11.431], [0.199, 10.155, 11.435], [0.288, 3.943, 11.56], [-3.358, 5.288, 11.562], [5.313, 6.402, 11.616], [-2.222, 8.983, 11.616], [-2.179, 2.83, 11.624], [-0.892, 6.399, 11.626], [1.546, 7.688, 11.683], [-4.614, 7.692, 11.706], [3.44, 7.061, 13.337], [-0.346, 8.322, 13.337], [2.143, 3.446, 13.339], [-5.211, 5.78, 13.339], [-1.536, 4.614, 13.371], [0.996, 5.826, 13.4], [2.096, 9.555, 13.401], [-1.533, 10.77, 13.452], [-0.349, 2.128, 13.46], [-2.72, 7.106, 13.461], [-3.392, 5.232, 15.19], [1.548, 7.693, 15.174], [0.32, 3.997, 15.188], [5.246, 6.456, 15.221], [-2.154, 8.929, 15.218], [-0.887, 6.458, 15.19], [-2.181, 2.771, 15.192], [2.79, 5.231, 15.21], [-4.615, 7.694, 15.177], [0.303, 10.153, 15.213], [-2.767, 7.064, 16.884], [2.152, 9.537, 16.896], [0.94, 5.847, 16.886], [-0.302, 2.169, 16.888], [-1.536, 10.767, 16.909], [-1.537, 4.615, 17.088], [3.392, 7.084, 17.109], [2.162, 3.376, 17.105], [-5.23, 5.849, 17.107], [-0.298, 8.303, 17.104], [-3.376, 5.237, 18.85], [1.54, 7.685, 18.86], [0.308, 4.002, 18.844], [5.238, 6.468, 18.848], [-2.144, 8.913, 18.846], [-0.919, 6.459, 18.842], [-2.146, 2.769, 18.855], [2.775, 5.226, 18.848], [-4.609, 7.694, 18.842], [0.311, 10.157, 18.86], [-2.758, 7.078, 20.611], [2.162, 9.542, 20.581], [0.922, 5.841, 20.61], [-0.301, 2.158, 20.599], [-1.535, 10.765, 20.595], [-1.507, 4.634, 20.81], [3.384, 7.031, 20.813], [2.159, 3.378, 20.8], [-5.22, 5.895, 20.811], [-0.326, 8.288, 20.812], [-4.6, 7.71, 22.541], [0.324, 10.183, 22.452], [-0.917, 6.463, 22.558], [-2.16, 2.739, 22.454], [2.766, 5.209, 22.535], [-2.18, 8.922, 22.515], [-3.368, 5.23, 22.492], [1.532, 7.693, 22.496], [0.345, 4.001, 22.516], [5.239, 6.46, 22.514]]}}], "notes_on_the_results": {"notes": ["the search could add or remove atoms at the chemical potentials given, as if from a reservoir, and the interface energy includes what that gained; had the two crystals been their only source, with pure elements left over, the same cells would give 2.31 J/m², or less if those elements reacted in turn"]}, "run_times": ["structure search with the learned potential PET-MAD (245 atoms): 1,429 s on 16 vCPUs (AMD EPYC).", "r²SCAN relaxation in our DFT code (245 atoms): 1,021 s on 16 vCPUs (Intel Xeon).", "r²SCAN single point in our DFT code (245 atoms): 880 s on 60 vCPUs (Intel Xeon)."]}